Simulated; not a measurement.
{"formula": "S", "space_group": "Fddd", "property": "refractive index and optical absorption", "method": {"name": "r²SCAN+rVV10 by independent particles, moved to HSE06's gap, without excitons, local fields, phonons or spin–orbit coupling", "program": "dft", "known_error": "In our tests on 54 crystals with direct gaps over 1.2 eV, it missed the refractive index measured below the gap by 3% on average, while Abbe numbers were about a quarter too high, and absorption near the edge was often only half the measured."}, "notes": ["Local fields would lower the index and the absorption most for light polarised perpendicular to its chains.", "The onsets share the error of HSE06's gap. In our tests on 150 semiconductors to which it gave 1 to 4 eV, HSE06 missed the measured gap by 0.3 eV on average, and was up to about 1 eV too narrow in ionic ones.", "The remaining notes are on the crystal's structure and ground state.", "A crystal with this formula and space group has been made, but this one began from another, predicted structure, and needn't have the same arrangement of atoms.", "The gap in r²SCAN+rVV10 is typically 20 to 30% too narrow, by our tests."], "structure": {"origin_choice": 2, "cell": {"a": 4.848, "b": 11.63, "c": 18.46}, "sites": [["S", "16f", 0.125, 0.2749, 0.125], ["S", "16g", 0.125, 0.125, 0.3113]], "relaxed_in": "r²SCAN+rVV10", "starting_structure": "a calculated one from the Alexandria database"}, "values": {"refractive_index_at_long_wavelengths": 2.02, "electronic_permittivity": 4.09, "refractive_index_at_589_nm": 2.13, "refractive_index_at_589_nm_by_polarisation": {"along a": 2.43, "along b": 1.98, "along c": 1.97}, "birefringence_at_long_wavelengths": 0.345, "birefringence_at_589_nm": 0.46, "abbe_number": null, "onset_of_direct_absorption_at_1_per_μm_eV": 3.05, "onset_above_band_gap_eV": 0.47, "onset_of_direct_absorption_at_10_per_μm_eV": 3.19, "direct_absorption_at_589_nm_per_μm": 0, "efficiency_of_an_ideal_solar_cell_0.5_μm_thick_by_direct_absorption_percent": 5.5}, "measured": ["Measured on S (amorphous): refractive index 2.02 (at 589 nm).", "Measured on S (α, orthorhombic, Fddd): refractive index 2.0377 (at 589 nm, orthorhombic).", "Measured on S (orthorhombic, Fddd): refractive index 2.04 (at 589 nm, anisotropic crystal).", "Measured on S (amorphous): refractive index 1.998 (at 589 nm, 298 K).", "Measured on S (orthorhombic, Fddd): refractive index 2.04 (at 589 nm).", "Measured on S (orthorhombic, Fddd): refractive index 2.04 (at 589 nm, single value).", "Measured on S (α, orthorhombic, Fddd): size of the birefringence 0.288 (at 589 nm).", "Measured on S (sulphur, Fddd): size of the birefringence 0.287 (at 589 nm, gamma minus alpha)."], "ground_state": {"method": "r²SCAN+rVV10", "program": "dft", "energy_above_hull_meV_per_atom": 86, "magnetic_order": "none"}, "notes_on_the_results": {"notes": ["Every transition is moved up by 0.83 eV, which makes the least direct gap 2.62 eV, as in HSE06. The band gap in HSE06 is 2.58 eV, and without phonons nothing is absorbed between the two.", "The transition across r²SCAN+rVV10's least direct gap, at Γ, is forbidden or nearly so: its Kane energy 2|p|²/m is under 0.01 eV. The first transition at that point whose mean Kane energy is 1 eV or more lies 0.49 eV higher.", "Direct absorption that is under 1 per μm, but can still matter in a thick piece, begins at the least direct gap of 2.62 eV.", "Some polarisation reaches 1 per μm at 2.95 eV, and at 3.06 eV all of them do, a spread of 0.12 eV. By axis, it is first reached at 3.06 eV along a, 2.99 eV along b and 2.95 eV along c.", "Up to 10 eV, the mean ε₂, smoothed by 0.1 eV, has peaks of 1.5 at 3.3 eV, 4.5 at 4.7 eV and 3.9 at 7.9 eV.", "The mean index rises by 0.1083 from 656 to 486 nm, for an Abbe number of 10.5, which doesn't count, since the crystal absorbs at or near those wavelengths.", "Sunlight (AM1.5G) offers 5.3 mA/cm² above the band gap of 2.58 eV, of which a film 500 nm thick on a mirror, with no reflection at its front, absorbs 2.6. With only the radiative loss of a perfect absorber with that gap, a film's efficiency would be 5.5%.", "The remaining notes are on the crystal's structure and ground state.", "Another structure of this formula, a measured one (COD 9011362) in space group Fddd too, made of separate S₈ molecules, lies 86 meV per atom below the crystal."]}, "run_times": {"this_property": ["HSE06 single point with band energies (8 atoms, 48 k-points, bands at 2 k-points): 17 s on 16 vCPUs (Intel Xeon).", "r²SCAN+rVV10 single point with independent-particle optics (8 atoms, 81 k-points, 70 bands, k·p interpolation between the k-points): 37 s on 4 vCPUs (Intel Xeon).", "r²SCAN+rVV10 single point with independent-particle optics (8 atoms, 81 k-points, 1 k-point for the optics, 17 empty bands): 35 s on 4 vCPUs (Intel Xeon).", "Together these used 9.3 vCPU-minutes."]}}